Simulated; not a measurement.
{"formula": "NaFePO4", "space_group": "Pnma", "property": "relaxed structure and formation energy", "method": {"name": "r²SCAN+U (U = 2.5 eV on Fe)", "program": "dft", "known_error": "On oxides and halides with a U in our tests, it missed measured formation enthalpies by 0.03 eV per atom and volumes by 1% on average. Its competing phases and elements may have used any of our builds. Put on one zero, their energies agreed within 0.13 meV per atom in nine of ten, but about one magnetic run in fifty ended in another state."}, "notes": ["A learned potential took the relaxation's first steps, and DFT finished it. No distortion of lower symmetry was looked for, except any that an order of spins or orbitals brings, so the crystal may be unstable against one.", "The hull is built from a list of measured and predicted phases of these elements, in the same method. Most of those were relaxed by a learned potential and then loosely by DFT, which in a few left the potential's cell as it was.", "The energies of the metals with a U, and of O₂, F₂ and Cl₂, each have a shift that is fitted to measured formation enthalpies.", "A label such as O1 counts that element's sites, in the structure's order.", "The formation energy is relative to bcc Na, Fe's fitted energy, black P (measured enthalpies usually start from red P or else from white P, which lies higher) and O₂'s fitted energy.", "Its gap is called direct or indirect in the zone of the magnetic cell, which is twice as large as the crystal's primitive cell and folds its bands.", "In our tests on oxides, the gap in r²SCAN with a U missed measured ones by 0.5 eV on average, and was about as often too wide as too narrow.", "r²SCAN+U can choose the wrong magnetic order, or give one to a crystal that really has none."], "caution": "Some of these results are doubtful; see the notes after them.", "values": {"formation_energy_eV_per_atom": -2.266, "energy_above_hull_meV_per_atom": 45, "band_gap_eV": 3.46, "gap_is_direct": true, "least_direct_gap_eV": 3.46, "density_g_per_cm3": 3.55, "volume_Å3_per_atom": 11.6, "magnetic_order": "antiferromagnetic", "kind_of_order_is_decided_in_this_method": true, "net_moment_μB_per_formula_unit": 0.0, "dimensions_of_bonding": 3, "is_polar": false, "nearest_neighbours_Å": {"P–O": 1.54, "Fe–O": 2.02, "Na–O": 2.27}, "neighbours": {"Na": "6 O (2 at 2.27, 2 at 2.37 and 2 at 2.57 Å) [NaO₆ octahedron, uneven bonds, angles 80 to 100°]", "Fe": "4 O (2 at 2.02, 1 at 2.04 and 1 at 2.08 Å) [FeO₄, with angles of 91, 108, 119 and 137°]", "P": "4 O (3 at 1.54 and 1 at 1.56 Å)", "O1": "1 P at 1.56 Å, 1 Fe at 2.08 Å (P–O–Fe 109°) and 2 Na at 2.37 Å", "O2": "1 P at 1.54 Å, 1 Fe at 2.04 Å (P–O–Fe 115°) and 2 Na at 2.57 Å", "O3": "1 P at 1.54 Å, 1 Fe at 2.02 Å (P–O–Fe 124°) and 1 Na at 2.27 Å"}, "shortest_distances_of_other_pairs_Å": {"Na–Na": 3.13, "Na–Fe": 3.37}, "lowest_mixture_of_other_formulas": [{"formula": "Na2Fe3(PO4)3", "space_group": "C2/c", "share_of_atoms": 0.816, "formation_energy_eV_per_atom": -2.296, "structure_is_from": "the Materials Project"}, {"formula": "Na3PO4", "space_group": "P-42_1c", "share_of_atoms": 0.163, "formation_energy_eV_per_atom": -2.445, "structure_is_from": "the Materials Project"}, {"formula": "Fe", "share_of_atoms": 0.02}], "energy_above_that_mixture_meV_per_atom": 7}, "measured": ["Measured: density 3.64 g/cm³ (marićite, calculated from X-ray cell).", "Measured: density 3.66 g/cm³ (maricite, measured specific gravity, natural mineral).", "Measured: volume 11.43 Å³/atom (296 K, diffraction)."], "structure": {"cell": {"a": 10.137, "b": 6.267, "c": 5.112}, "sites": [["Na", "4a", 0, 0, 0], ["Fe", "4c", 0.1584, 0.25, 0.4927], ["P", "4c", 0.3151, 0.25, 0.9861], ["O", "4c", 0.1675, 0.25, 0.8993], ["O", "4c", 0.3305, 0.25, 0.2861], ["O", "8d", 0.1171, 0.5499, 0.3741]], "relaxed_in": "r²SCAN+U (U = 2.5 eV on Fe)", "before_relaxation": {"source": "a calculated one from the Materials Project", "space_group": "Pnma", "cell": {"a": 10.345, "b": 6.336, "c": 5.194}, "sites": [["Na", "4a", 0, 0, 0], ["Fe", "4c", 0.1625, 0.25, 0.4917], ["P", "4c", 0.3163, 0.25, 0.9832], ["O", "4c", 0.1704, 0.25, 0.8954], ["O", "4c", 0.331, 0.25, 0.2812], ["O", "8d", 0.1165, 0.5501, 0.3724]]}}, "notes_on_the_results": {"notes": ["Through its 6 O, Na shares edges with 2 Na, and corners with 6 Fe and 6 P. Through its 4 O, Fe shares corners with 6 Na and 4 P. Through its 4 O, P shares corners with 6 Na and 4 Fe.", "The crystal lies 45 meV per atom above another structure of this formula, a measured one (COD 4001804) in space group Pnma too but with its atoms arranged differently. That structure has a formation energy of −2.311 eV per atom and 11.1 Å³ per atom, and is listed with 28 atoms in its primitive cell. On its own mesh of k-points, that structure's gap is 3.5 eV in r²SCAN+U (a full calculation may find another magnetic order, and a gap that differs by about 1 eV).", "The lowest calculated mixture of competing phases rests on the fitted energy of Fe, with which that metal's compounds are usually off by 0.1 eV for each of its atoms, and seldom by over 0.3. Alloys and other metal-rich compounds of Fe are left out in r²SCAN+U, and one of them might lower the mixture.", "Occupations of the d shells' natural orbitals, out of 1 for each spin, with U = 2.5 eV on Fe: Fe, majority 1.00 × 2, 0.99 × 3 and minority 0.98, 0.12, 0.05 × 2, 0.04.", "The electrons with a U may settle in several states, and this is the lowest that a search found in this cell."]}, "run_times": {"relaxation_and_ground_state": ["The learned potential PET-OMat, first guess at the structure, which DFT may not use (28 atoms): 7 s on 4 vCPUs (Intel Xeon).", "r²SCAN+U single point, 8 runs (28 atoms): from 14 s (36 k-points, light settings) to 31 s (36 k-points, spin-polarised, light settings) on 4 vCPUs (AMD EPYC), summing to 3.2 min.", "r²SCAN+U single point, 16 runs (spin-polarised): from 11 s (56 atoms, 8 k-points, light settings) to 51 s (56 atoms, 60 k-points) on 16 vCPUs (AMD EPYC), summing to 5.1 min.", "r²SCAN+U search for the lowest filling of the orbitals, 2 runs (spin-polarised, light settings): 44 s (56 atoms, 4 k-points) and 95 s (28 atoms, 8 k-points) on 4 vCPUs (AMD EPYC).", "r²SCAN+U relaxation (28 atoms, 36 k-points, spin-polarised, 6 steps): 19 s on 16 vCPUs (AMD EPYC).", "r²SCAN+U single point with band energies, 2 runs (56 atoms, 60 k-points, spin-polarised): 78 s (bands at 40 k-points) and 85 s (bands at 54 k-points) on 16 vCPUs (AMD EPYC).", "Together these used 2.5 vCPU-hours."]}}